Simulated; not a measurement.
{"formula": "Zr4CoAl", "space_group": "P4/mcc", "property": "Bader charges", "method": {"name": "r²SCAN, with Bader's analysis of the density", "program": "our DFT code", "known_error": "In our tests on over 100 crystals, our DFT code's and VASP's mean charges of an element differed by 0.01 e in the median, and by about 0.3 e at most, in perchlorates, where our DFT code's match a calculation with all the electrons."}, "notes": ["A Bader charge is not an oxidation state: in a salt it's usually smaller, and in an alloy it also counts how the atoms share the space.", "Our own script averages the atoms' charges, and gives any maximum of the density on a bond between two like atoms of a non-metal or metalloid to those atoms.", "Electrons between the atoms, as in an electride, count as an atom's unless the density has a maximum there.", "The remaining notes are on the crystal's structure and ground state.", "r²SCAN puts the magnetic metals Cr, Fe and Co too low in energy beside many of their compounds, so one that has been made can seem unstable, most of all where that element is among its competing phases."], "caution": "The crystal's structure or ground state is in some doubt; see the notes after the results.", "structure": {"cell": {"a": 6.602, "c": 5.447}, "sites": [["Zr", "8m", 0.1474, 0.3222, 0], ["Co", "2a", 0, 0, 0.25], ["Al", "2c", 0.5, 0.5, 0.25]], "relaxed_in": "r²SCAN", "starting_structure": "a calculated one from the Alexandria database"}, "values": {"mean_charges_e": {"Zr": 0.78, "Co": -1.84, "Al": -1.26}, "mean_basin_volumes_Å3": {"Zr": 19.1, "Co": 19.6, "Al": 22.7}}, "ground_state": {"method": "r²SCAN", "program": "our DFT code", "energy_above_hull_meV_per_atom": 72, "magnetic_order": "antiferromagnetic"}, "notes_on_the_results": {"notes": ["The remaining notes are on the crystal's structure and ground state.", "DFT often gives a metal weak moments that the real one lacks, so this one's may not be real."]}, "run_times": {"this_property": ["Our DFT code, r²SCAN single point with Bader charges (24 atoms, 180 k-points, spin-polarised): 2.1 min on 16 vCPUs (Intel Xeon)."]}}